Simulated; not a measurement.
{"formula": "Nb2Rh5Pt5", "space_group": "C2/m", "property": "Bader charges", "method": {"name": "r²SCAN, with Bader's analysis of the density", "program": "our DFT code", "known_error": "In our tests on over 100 crystals, our DFT code's and VASP's mean charges of an element differed by 0.01 e in the median, and by about 0.3 e at most, in perchlorates, where our DFT code's match a calculation with all the electrons."}, "notes": ["Sites are numbered by element in the order of the structure's list, and are given only where an element's atoms differ by 0.05 e or more.", "A Bader charge is not an oxidation state: in a salt it's usually smaller, and in an alloy it also counts how the atoms share the space.", "Our own script averages the atoms' charges, and gives any maximum of the density on a bond between two like atoms of a non-metal or metalloid to those atoms.", "Electrons between the atoms, as in an electride, count as an atom's unless the density has a maximum there.", "The values leave out spin–orbit coupling."], "values": {"mean_charges_e": {"Nb": 1.65, "Rh": -0.11, "Pt": -0.55}, "charges_of_unlike_sites_e": {"Rh1": -0.05, "Rh2": -0.12, "Rh3": -0.14, "Pt1": -0.66, "Pt2": -0.55, "Pt3": -0.48}, "mean_basin_volumes_Å3": {"Nb": 11.5, "Rh": 14.5, "Pt": 16.7}}, "structure": {"cell": {"a": 11.652, "b": 3.89, "c": 8.748, "beta": 115.72}, "sites": [["Nb", "4i", 0.0867, 0, 0.7509], ["Rh", "2a", 0, 0, 0], ["Rh", "4i", 0.1674, 0, 0.5003], ["Rh", "4i", 0.2588, 0, 0.2564], ["Pt", "2d", 0, 0.5, 0.5], ["Pt", "4i", 0.3342, 0, 0.9972], ["Pt", "4i", 0.4185, 0, 0.7481]], "relaxed_in": "r²SCAN", "starting_structure": "a calculated one from the Alexandria database"}, "ground_state": {"method": "r²SCAN", "program": "our DFT code", "energy_above_hull_meV_per_atom": 5, "magnetic_order": "none"}, "run_times": {"this_property": ["Our DFT code, r²SCAN single point with Bader charges (12 atoms, 525 k-points): 22 s on 16 vCPUs (AMD EPYC)."]}}